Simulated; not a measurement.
{"formula": "Cs3BaGe2Br9", "space_group": "P-3m1", "property": "band gap", "method": {"name": "HSE06, without phonons or spin–orbit coupling, but for the values that name the coupling", "program": "dft", "known_error": "In our tests on 31 oxides and halides of Zn, Cd, Ga, In, Ge, Sn or Sb, HSE06's gap was nearly always narrower than the measured one, by 0.55 eV on average."}, "values": {"band_gap_eV": 2.86, "gap_type": "direct", "valence_top_at": "Γ", "conduction_bottom_at": "Γ", "least_direct_gap_eV": 2.86, "band_gap_with_spin_orbit_eV": 2.77}, "structure": {"cell": {"a": 8.02, "c": 10.193}, "sites": [["Cs", "1a", 0, 0, 0], ["Cs", "2d", "1/3", "2/3", 0.2978], ["Ba", "1b", 0, 0, 0.5], ["Ge", "2d", "1/3", "2/3", 0.847], ["Br", "3e", 0.5, 0, 0], ["Br", "6i", 0.1748, 0.8252, 0.689]], "relaxed_in": "r²SCAN+rVV10", "starting_structure": "a calculated one from the Alexandria database"}, "ground_state": {"method": "r²SCAN+rVV10", "program": "dft", "energy_above_hull_meV_per_atom": 64, "band_gap_eV": 2.44, "magnetic_order": "none"}, "notes_on_the_results": {"notes": ["The gap with spin–orbit coupling is HSE06's, less the 0.09 eV that the coupling takes from the gap in r²SCAN on this structure."]}, "run_times": {"this_property": ["HSE06 single point with band energies (15 atoms, 18 k-points, bands at 2 k-points): 24 s on 16 vCPUs (Intel Xeon).", "r²SCAN single point, 2 runs (15 atoms): 9 s (18 k-points) and 16 s (100 k-points) on 4 vCPUs (Intel Xeon).", "r²SCAN single point with band energies (15 atoms, 18 k-points, bands at 35 k-points): 5 s on 16 vCPUs (AMD EPYC).", "r²SCAN single point with band energies (15 atoms, 18 k-points, bands at 4 k-points): 15 s on 4 vCPUs (Intel Xeon).", "r²SCAN+SOC single point with band energies (15 atoms, 18 k-points, with a search for the band edges over many further k-points): 20 s on 16 vCPUs (Intel Xeon).", "Together these used 16 vCPU-minutes.", "Of these, the runs added for a study of the band edges with spin–orbit coupling (methods run: r²SCAN, r²SCAN+SOC) used 9.3 vCPU-minutes.", "A calculation may also rest on runs that weren't added for it."]}}